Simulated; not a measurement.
{"formula": "Nb2Rh2SnGe", "space_group": "Pm", "property": "electric field gradients and quadrupole couplings", "method": {"name": "r²SCAN", "program": "dft", "known_error": "In our tests on 74 crystals, 83 quadrupole couplings of various elements lay typically 10% from the measured ones, and within 25% four times in five, though small ones can be far off."}, "notes": ["The gradients are for atoms at rest. Vzz is the tensor's principal value of largest size. A coupling is the size of eQVzz/h, for the isotope's tabulated quadrupole moment Q (Stone, IAEA, INDC(NDS)-0833, 2021). A site's number counts its element's sites in the structure's order.", "Spin–orbit coupling is left out, which can move the gradients at and beside Sn. In our tests it moved some heavy elements' by next to nothing, and Bi's in Bi₂Se₃ by over half.", "The remaining notes are on the crystal's structure and ground state.", "In an intermetallic compound, boride, carbide or silicide of a transition metal, the gap in r²SCAN can be too wide as well as too narrow."], "caution": "Some of these results are doubtful; see the notes after them.", "values": {"sites": {"Nb1": {"Vzz_1e21_V_per_m2": -0.43, "asymmetry": 0.38, "Vzz_axis": "at 44° to its shortest bond (to Rh)", "isotope": "93Nb", "quadrupole_coupling_size_MHz": 3.32, "highest_NQR_line_MHz": 0.547}, "Nb2": {"Vzz_1e21_V_per_m2": -0.61, "asymmetry": 0.45, "Vzz_axis": "at 43° to its shortest bond (to Rh)", "isotope": "93Nb", "quadrupole_coupling_size_MHz": 4.71, "highest_NQR_line_MHz": 0.772}, "Nb3": {"Vzz_1e21_V_per_m2": 0.52, "asymmetry": 0.1, "Vzz_axis": "at 85° to its shortest bond (to Rh)", "isotope": "93Nb", "quadrupole_coupling_size_MHz": 4.05, "highest_NQR_line_MHz": 0.674}, "Nb4": {"Vzz_1e21_V_per_m2": -1.47, "asymmetry": 0.41, "Vzz_axis": "at 55° to its shortest bond (to Rh)", "isotope": "93Nb", "quadrupole_coupling_size_MHz": 11.4, "highest_NQR_line_MHz": 1.87}, "Nb5": {"Vzz_1e21_V_per_m2": 1.44, "asymmetry": 0.01, "Vzz_axis": "at 79° to its shortest bond (to Rh)", "isotope": "93Nb", "quadrupole_coupling_size_MHz": 11.2, "highest_NQR_line_MHz": 1.86}, "Nb6": {"Vzz_1e21_V_per_m2": 0.65, "asymmetry": 0.79, "Vzz_axis": "at 74° to its shortest bond (to Rh)", "isotope": "93Nb", "quadrupole_coupling_size_MHz": 5.04, "highest_NQR_line_MHz": 0.796}, "Nb7": {"Vzz_1e21_V_per_m2": 0.79, "asymmetry": 0.73, "Vzz_axis": "at 51° to its shortest bond (to Rh)", "isotope": "93Nb", "quadrupole_coupling_size_MHz": 6.1, "highest_NQR_line_MHz": 0.971}, "Nb8": {"Vzz_1e21_V_per_m2": 1.6, "asymmetry": 0.23, "Vzz_axis": "at 54° to its shortest bond (to Rh)", "isotope": "93Nb", "quadrupole_coupling_size_MHz": 12.4, "highest_NQR_line_MHz": 2.05}, "Rh1": {"Vzz_1e21_V_per_m2": 1.07, "asymmetry": 0.31}, "Rh2": {"Vzz_1e21_V_per_m2": 0.68, "asymmetry": 0.1}, "Rh3": {"Vzz_1e21_V_per_m2": -1.5, "asymmetry": 0.57}, "Rh4": {"Vzz_1e21_V_per_m2": 0.96, "asymmetry": 0.5}, "Rh5": {"Vzz_1e21_V_per_m2": -0.58, "asymmetry": 0.51}, "Rh6": {"Vzz_1e21_V_per_m2": 1.0, "asymmetry": 0.38}, "Rh7": {"Vzz_1e21_V_per_m2": -1.48, "asymmetry": 0.81}, "Rh8": {"Vzz_1e21_V_per_m2": -1.53, "asymmetry": 0.87}, "Sn1": {"Vzz_1e21_V_per_m2": -0.57, "asymmetry": 0.94}, "Sn2": {"Vzz_1e21_V_per_m2": 1.79, "asymmetry": 0.87}, "Sn3": {"Vzz_1e21_V_per_m2": 1.53, "asymmetry": 0.32}, "Sn4": {"Vzz_1e21_V_per_m2": 1.45, "asymmetry": 0.82}, "Ge1": {"Vzz_1e21_V_per_m2": -0.42, "asymmetry": 0.73, "isotope": "73Ge", "quadrupole_coupling_size_MHz": 1.98, "highest_NQR_line_MHz": 0.315}, "Ge2": {"Vzz_1e21_V_per_m2": -1.23, "asymmetry": 0.06, "isotope": "73Ge", "quadrupole_coupling_size_MHz": 5.84, "highest_NQR_line_MHz": 0.974}, "Ge3": {"Vzz_1e21_V_per_m2": 1.21, "asymmetry": 0.49, "isotope": "73Ge", "quadrupole_coupling_size_MHz": 5.72, "highest_NQR_line_MHz": 0.934}, "Ge4": {"Vzz_1e21_V_per_m2": 0.97, "asymmetry": 0.68, "isotope": "73Ge", "quadrupole_coupling_size_MHz": 4.6, "highest_NQR_line_MHz": 0.738}}}, "structure": {"cell": {"a": 10.487, "b": 4.278, "c": 10.502, "beta": 109.49}, "sites": [["Nb", "1a", 0, 0, 0], ["Nb", "1a", 0.2432, 0, 0.7519], ["Nb", "1a", 0.4943, 0, 0.4885], ["Nb", "1a", 0.7486, 0, 0.2468], ["Nb", "1b", 0.1209, 0.5, 0.3646], ["Nb", "1b", 0.3688, 0.5, 0.1229], ["Nb", "1b", 0.6264, 0.5, 0.8764], ["Nb", "1b", 0.8697, 0.5, 0.6215], ["Rh", "1a", 0.2423, 0, 0.999], ["Rh", "1a", 0.4972, 0, 0.7476], ["Rh", "1a", 0.74, 0, 0.4902], ["Rh", "1a", 0.9987, 0, 0.2421], ["Rh", "1b", 0.1196, 0.5, 0.6289], ["Rh", "1b", 0.3695, 0.5, 0.3636], ["Rh", "1b", 0.6285, 0.5, 0.1282], ["Rh", "1b", 0.878, 0.5, 0.8782], ["Sn", "1a", 0.4966, 0, 0.9989], ["Sn", "1a", 0.7474, 0, 0.7463], ["Sn", "1a", 0.9969, 0, 0.4955], ["Sn", "1b", 0.3699, 0.5, 0.6198], ["Ge", "1a", 0.2464, 0, 0.2459], ["Ge", "1b", 0.1213, 0.5, 0.8742], ["Ge", "1b", 0.6211, 0.5, 0.37], ["Ge", "1b", 0.8731, 0.5, 0.1223]], "relaxed_in": "r²SCAN", "starting_structure": "a calculated one from the Open Quantum Materials Database"}, "ground_state": {"method": "r²SCAN", "program": "dft", "energy_above_hull_meV_per_atom": 20, "magnetic_order": "none"}, "notes_on_the_results": {"notes": ["By Löwdin's projections, Nb4's d orbitals hold 4.10 electrons, and dxy + dx²−y² − (dxz + dyz)/2 − dz² is −0.06, with z along the axis of Vzz; Nb5's d orbitals hold 4.11 electrons, and dxy + dx²−y² − (dxz + dyz)/2 − dz² is +0.05, with z along the axis of Vzz; Nb8's d orbitals hold 4.13 electrons, and dxy + dx²−y² − (dxz + dyz)/2 − dz² is +0.07, with z along the axis of Vzz. These counts move charge from anions to cations, so they compare only between sites with like neighbours, and to about 0.03 electron. A positive imbalance makes Vzz more positive, but uneven p orbitals, which aren't counted, often outweigh it.", "Where the asymmetry is near 1, Vzz's sign and axis say little."]}, "run_times": {"this_property": ["r²SCAN single point with electric field gradients (24 atoms, 84 k-points): 47 s on 16 vCPUs (Intel Xeon).", "r²SCAN single point (24 atoms, 84 k-points): 60 s on 16 vCPUs (Intel Xeon).", "Together these used 29 vCPU-minutes."]}}